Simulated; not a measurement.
{"formula": "HoB4", "space_group": "P4/mbm", "property": "plasma frequency and Fermi velocity", "method": {"name": "r²SCAN", "program": "Our DFT code and BoltzTraP2 26.3.1", "known_error": "In our tests on 28 metals, its plasma frequencies missed the measured ones by 13% in the median and were mostly too high, most of all in the magnets Fe and FeSn, at 1.7 and 2.6 times the measured."}, "notes": ["BoltzTraP2 interpolated the bands from 672 irreducible k-points. The sums over the Fermi surface are at 300 K, without spin–orbit coupling. The plasma frequency is Drude's, unscreened. All electrons are taken to have one mean free path λ, which isn't calculated. Correlations that make electrons heavier are left out.", "The remaining notes are on the crystal's structure and ground state.", "Ho is calculated as trivalent, with its 4f electrons held in the core, so their moment and levels are left out. Its PAW file is pslibrary's, regenerated with an added f projector that was set by agreement with VASP."], "structure": {"cell": {"a": 7.071, "c": 3.998}, "sites": [["Ho", "4g", 0.1821, 0.6821, 0], ["B", "4e", 0, 0, 0.203], ["B", "4h", 0.4127, 0.9127, 0.5], ["B", "8j", 0.0386, 0.1761, 0.5]], "relaxed_in": "r²SCAN", "starting_structure": "a calculated one from the Materials Project"}, "values": {"plasma_frequency_eV": 3.4, "rms_fermi_velocity_1e5_m_per_s": 6.83, "resistivity_times_mean_free_path_1e-16_ohm_m2": 30.7, "lowest_plasma_frequency_eV": 2.97, "highest_plasma_frequency_eV": 4.12, "resistivity_times_mean_free_path_along_best_axis_1e-16_ohm_m2": 21.0, "resistivity_times_mean_free_path_along_worst_axis_1e-16_ohm_m2": 40.0}, "ground_state": {"method": "r²SCAN", "program": "our DFT code", "energy_above_hull_meV_per_atom": 0, "magnetic_order_without_4f_moments": "none"}, "notes_on_the_results": {"notes": ["The plasma frequency is 2.97 eV in the ab plane and 4.12 along c, with a root mean square of 3.40. On their own k-mesh, these sums have 0.095 states per eV and atom at the Fermi level.", "The resistivity times λ is 40.0 × 10⁻¹⁶ Ω m² in the ab plane and 21.0 along c, with a harmonic mean of 30.7."]}, "run_times": {"this_property": ["Our DFT code, r²SCAN single point with band energies, 7 runs (20 atoms, 216 k-points): from 8 s (bands at 48 k-points) to 24 s (bands at 320 k-points) on 16 vCPUs (AMD EPYC), summing to 1.8 min.", "BoltzTraP2, band interpolation and Boltzmann transport, 4 runs (20 atoms, 4 bands): from 5 s (48 irreducible k-points) to 7 s (672 irreducible k-points) on 4 vCPUs (AMD EPYC), summing to 25 s.", "Together these used 31 vCPU-minutes."]}}